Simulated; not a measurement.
{"formula": "KAg4F7", "space_group": "Cm", "property": "electric field gradients and quadrupole couplings", "method": {"name": "r²SCAN", "program": "dft", "known_error": "In our tests on 74 crystals, none a known magnet or with a U, 83 quadrupole couplings lay typically 10% from the measured ones, but small ones can be far off, and in four salts with nearly degenerate d orbitals Fe's Mössbauer splittings were mostly 1.6 to 3 times too large."}, "notes": ["The gradients are for atoms at rest. Vzz is the tensor's principal value of largest size. A coupling is the size of eQVzz/h, for the isotope's tabulated quadrupole moment Q (Stone, IAEA, INDC(NDS)-0833, 2021). A site's number counts its element's sites in the structure's order.", "The gradients are those of the magnetic state, whose order, uneven filling of the orbitals or slight distortion can give a site a gradient or an asymmetry that the structure's symmetry forbids. Where it makes a site's atoms differ, the largest is given. An NQR line leaves out the hyperfine field of that order, which would split it.", "The remaining notes are on the crystal's structure and ground state.", "r²SCAN can choose the wrong magnetic order, or give one to a crystal that really has none."], "caution": "Some of these results are doubtful; see the notes after them.", "values": {"sites": {"K": {"Vzz_1e21_V_per_m2": 1.48, "asymmetry": 0.82, "Vzz_axis": "at 68° to its shortest bond (to F)", "isotope": "39K", "quadrupole_coupling_size_MHz": 2.15, "highest_NQR_line_MHz": 1.19}, "Ag1": {"Vzz_1e21_V_per_m2": -9.8, "asymmetry": 0.03}, "Ag2": {"Vzz_1e21_V_per_m2": -4.56, "asymmetry": 0.69}, "F1": {"Vzz_1e21_V_per_m2": 14.9, "asymmetry": 0.25}, "F2": {"Vzz_1e21_V_per_m2": 9.07, "asymmetry": 0.14}, "F3": {"Vzz_1e21_V_per_m2": 12.5, "asymmetry": 0.26}, "F4": {"Vzz_1e21_V_per_m2": 6.79, "asymmetry": 0.79}}}, "structure": {"cell": {"a": 5.71, "b": 18.566, "c": 3.405, "beta": 100.09}, "sites": [["K", "2a", 0, 0, 0], ["Ag", "4b", 0.0072, 0.3917, 0.2763], ["Ag", "4b", 0.0209, 0.2013, 0.6183], ["F", "2a", 0.6288, 0, 0.3733], ["F", "4b", 0.2268, 0.0878, 0.5852], ["F", "4b", 0.2852, 0.3696, 0.9686], ["F", "4b", 0.3625, 0.213, 0.1543]], "relaxed_in": "r²SCAN", "starting_structure": "a calculated one from the Alexandria database"}, "ground_state": {"method": "r²SCAN", "program": "dft", "energy_above_hull_meV_per_atom": 6, "magnetic_order": "antiferromagnetic"}, "notes_on_the_results": {"notes": ["Where the asymmetry is near 1, Vzz's sign and axis say little.", "The remaining notes are on the crystal's structure and ground state.", "The crystal's relaxation began in space group P1 with 12 atoms in the primitive cell, and ended within 0.03 Å of the higher symmetry of space group Cm.", "Without a U, the gap in r²SCAN of a compound with moments on an open d shell can be several times too narrow."]}, "run_times": {"this_property": ["r²SCAN single point with electric field gradients (24 atoms, 140 k-points, spin-polarised): 42 s on 16 vCPUs (AMD EPYC)."]}}